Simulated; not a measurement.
{"formula": "Pd(IO3)2", "space_group": "Pbca", "property": "point defect", "of": {"defect": "C on O's site", "site": ["O", "8c", 0.1178, 0.6764, 0.6054]}, "method": {"name": "r²SCAN+rVV10 supercell at one k-point, searched from several starting structures in PBEsol, corrected for its size, and set against HSE06's band edges", "program": "VASP 6.6.1, with our DFT code for the band edges and the permittivity, and pydefect 0.10.1 for the correction", "known_error": "Twenty-four acceptors' levels were 0.26 eV from measured ones on average, and mostly too deep; formation energies were 0.5 eV off for Schottky and Frenkel pairs, nearly all in halides, and a like calculation of neutral oxygen vacancies was 0.8 eV off."}, "notes": ["Charges from +2 to −2 were calculated, in a supercell of 144 atoms whose images lie 11.9 Å apart. There, at one mean-value k-point, away from Γ, VASP relaxed 18 defect structures with PBEsol, and then, with r²SCAN+rVV10, the best at each charge that the defect held. A relaxation stops, often at its first step in the second functional, once it is predicted to gain under 4 meV more in the first or 8 meV in the second, and that gain is counted. One that runs out of steps may have up to 50 meV left. The size correction (after Kumagai and Oba) uses a static permittivity of 8.5 to 9.7 by axis. Of three sites it is on the one that is lowest at a charge of −2, by 0.19 and 1.04 eV in PBEsol. Its other charges were started only there, and on another site its levels may differ.", "Only the nearest neighbours are listed, so longer bonds may be left out. In such a compound of Pd, HSE06's gap may be too wide as well as too narrow, and the levels' depths err with it. The edges' error also passes into the formation energies of charged states, and of those with a shallow or localised carrier.", "The remaining notes are on the crystal's structure and ground state.", "In our tests on compounds of Rh, Ir, Pd, Pt or Au with oxygen or a halogen, the gap in r²SCAN+rVV10 was typically 30 to 50% narrower than HSE06's, which may itself be too wide."], "caution": "Some of these results are doubtful; see the notes after them.", "values": {"host_band_gap_eV": 2.85, "stable_charges": [0], "further_charges_may_be_stable": true, "transition_levels": [], "formation_energy_with_fermi_level_at_valence_band_top_eV": {"+2": 7.1, "0": 6.1}, "formation_energy_with_fermi_level_in_mid_gap_eV": 6.1, "growth_for_these_energies": {"chemical_potentials_from_elements_at_0_K_eV": {"C": -3.52, "O": -0.32}, "in_equilibrium_with": ["the phases into which the crystal would decompose, in its place", "solid I₂O₅ from the Materials Project", "solid PdO from the Materials Project", "solid CO₂ from the Materials Project", "solid Pd₂O₃ from OQMD"]}}, "structure": {"cell": {"a": 5.858, "b": 5.947, "c": 14.876}, "sites": [["Pd", "4a", 0, 0, 0], ["I", "8c", 0.0355, 0.076, 0.3482], ["O", "8c", 0.1178, 0.6764, 0.6054], ["O", "8c", 0.1849, -0.0138, 0.4495], ["O", "8c", 0.2429, 0.7216, 0.2853]], "relaxed_in": "r²SCAN+rVV10", "starting_structure": "a measured one from the Crystallography Open Database"}, "ground_state": {"method": "r²SCAN+rVV10", "program": "our DFT code", "energy_above_hull_meV_per_atom": 7, "magnetic_order": "none"}, "notes_on_the_results": {"notes": ["Aligned by the mean electrostatic potential, HSE06's valence-band top lies 0.93 eV below r²SCAN+rVV10's, and its conduction-band bottom 0.60 eV above r²SCAN+rVV10's, whose gap is 1.33 eV with the supercell's settings. These values leave out spin–orbit coupling, which narrows the ground state's gap by 0.04 eV. Unless it is said below, a deep level stays put while those edges move, so its depth changes by that edge's shift.", "No positive state was found to be stable in the gap (though the crossing (+2/0) lies only 0.50 eV inside the valence band).", "At a charge of −1, with one unpaired electron and 60% of the atoms' spin on one Pd, it has 1 O at 1.18 Å and 1 Pd at 1.83 Å, where O had 1 I at 1.86 Å and 1 Pd at 2.01 Å (of which 1 I is now 2.71 Å away), and lies 0.7 Å off the site, and one O atom has moved 2.3 Å towards the defect's site. At a charge of 0, it has 1 O at 1.19 Å and 1 Pd at 1.86 Å, where O had 1 I at 1.86 Å and 1 Pd at 2.01 Å (of which 1 I is now 2.40 Å away), and lies 0.6 Å off the site, and one O atom has moved 2.1 Å towards the defect's site.", "By these energies the crystal can't form from I₂ and O₂ at 1000 K and 1 bar (−1.06 eV for I and −1.10 eV for O), so, of the growths that its competing phases allow, the one that needs the least of those gases is taken, whether or not it is the best. These energies put the crystal 7 meV per atom above its competing phases of other formulas, which is within the functional's error, so it is taken as level with them, which narrows the chemical potentials' range or fixes them.", "The following capture's numbers are only for information, and aren't settled, since the energy of one of its two charges isn't. At a charge of −1 the defect can capture a hole from the valence-band top, which frees 1.90 eV. The atoms then move, by 5.2 amu^½ Å in mass-weighted distance, and give 0.50 eV to phonons, so the emission peaks at 1.40 eV. Of that relaxation, 0.12 eV is the correction for the cell's size, mostly for the ions' polarisation beyond it. The motion and its forces are only those within the cell. By the forces that set off that motion, the phonons' mean energy is 42 meV, and so the Huang–Rhys factor is 12. That makes the band 0.34 eV wide at half its height in the cold, and 0.42 eV at 300 K. The two states' parabolas cross 0.97 eV up, which is the classical barrier to capture without light. Any error in HSE06's gap passes into these energies.", "At a charge of −1, but for the move of the conduction-band bottom to HSE06's, electrons are bound hardly more deeply than in the perfect crystal, if at all, and may lie on the host. So that charge isn't counted. Whether a charge more negative than 0 is stable isn't known, since that turns on an energy that this method can't give.", "These numbers aren't settled, and are only for information. With the Fermi level at the valence-band top, the formation energy came out at 8.00 eV at a charge of −1 and 11.67 eV at −2. Counted from the valence-band top, the runs put the level (0/−1) at 1.90 eV.", "With the Fermi level at the valence-band top, the formation energy is 7.53 eV at a charge of +1. By these runs that charge is never stable, and in a larger cell the defect may not keep it."]}, "run_times": {"this_property": ["Our DFT code, r²SCAN single point (36 atoms, 18 k-points): 19 s on 4 vCPUs (AMD EPYC).", "Our DFT code, r²SCAN single point (36 atoms, 80 k-points): 33 s on 16 vCPUs (Intel Xeon).", "Our DFT code, r²SCAN single point with band energies, 3 runs (36 atoms, 18 k-points): from 10 s (bands at 10 k-points) to 27 s (bands at 50 k-points) on 16 vCPUs, summing to 51 s.", "Our DFT code, HSE06 single point with band energies (36 atoms, 36 k-points, bands at 4 k-points): 7.5 min on 32 vCPUs (Intel Xeon).", "Our DFT code, r²SCAN single point with band energies (36 atoms, 36 k-points, bands at 4 k-points): 29 s on 16 vCPUs (Intel Xeon).", "Our DFT code, r²SCAN DFPT Γ-point phonons, permittivity and Born charges with their ground state (36 atoms, 32 k-points, further k-points of its own for the field's response): 3.0 min on 16 vCPUs (AMD EPYC).", "pydefect, finite-size charge corrections, 20 runs: 2 to 3 s each on 4 vCPUs, summing to 45 s.", "Its runs, timed or not, include those on the perfect crystal, and any on an element, but not those behind its hull of competing phases."]}}